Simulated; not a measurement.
{"formula": "SrHf(AsO4)2", "space_group": "C2/m", "property": "Seebeck coefficient against doping and temperature", "of": {"carriers": "holes"}, "method": {"name": "Boltzmann equation at a constant relaxation time, on HSE06's bands with spin–orbit coupling, as our own script fitted them to its levels and r²SCAN's", "program": "The DFT code and BoltzTraP2 26.3.1", "known_error": "In our only tests with gaps over 1 eV in r²SCAN, on three oxides and TiCoSb, whose gaps reach 2.2 eV, it fell short of all 14 measured coefficients, typically by a third."}, "notes": ["BoltzTraP2 interpolated the bands from 366 k-points that symmetry leaves distinct, and misses further points near the edges by about 1 meV.", "Each mass is that of one parabolic band with as many holes and the same conductivity or Seebeck coefficient.", "While one sign of carrier conducts, the coefficient depends on how the relaxation time changes with energy, and not on its length. The second set of values has scattering in proportion to the density of states, which in doped crystals missed measurements by more, nearly always falling short, and sometimes had the wrong sign.", "Doping only moves the Fermi level in the static crystal's bands, which is crude at 10²¹ per cm³. Phonon drag and polarons are left out, and whether the crystal can be so doped or so heated isn't calculated.", "The remaining notes are on the crystal's structure and ground state.", "The gap in r²SCAN is typically 20 to 30% too narrow, by our tests."], "caution": "Some of these results are doubtful; see the notes after them.", "structure": {"cell": {"a": 8.433, "b": 5.583, "c": 7.578, "beta": 92.24}, "sites": [["Sr", "2a", 0, 0, 0], ["Hf", "2c", 0, 0, 0.5], ["As", "4i", 0.3667, 0, 0.7268], ["O", "4i", 0.2374, 0, 0.5525], ["O", "4i", 0.2939, 0, 0.9258], ["O", "8j", 0.0193, 0.2503, 0.296]], "relaxed_in": "r²SCAN", "starting_structure": "a calculated one, made by putting other elements into a structure from the Materials Project or the Crystallography Open Database and relaxing it with the learned potential PET-OMat"}, "values": {"net_doping_per_cm3": [1e+18, 1e+19, 1e+20, 1e+21], "seebeck_coefficient_microvolt_per_K": {"300 K": [749, 550, 353, 159], "600 K": [799, 601, 402, 202], "900 K": [825, 627, 428, 228]}, "seebeck_coefficient_with_scattering_by_density_of_states_microvolt_per_K": {"300 K": [722, 524, 330, 165], "600 K": [808, 610, 412, 216], "900 K": [830, 631, 432, 232]}, "seebeck_coefficient_by_axis_microvolt_per_K": {"best conducting": {"300 K": [758, 560, 362, 166], "600 K": [801, 603, 404, 202], "900 K": [820, 621, 422, 220]}, "second": {"300 K": [706, 508, 310, 120], "600 K": [781, 583, 385, 194], "900 K": [839, 641, 444, 254]}, "third": {"300 K": [678, 480, 281, 78], "600 K": [805, 608, 412, 247], "900 K": [961, 763, 567, 382]}}, "conductivity_over_relaxation_time_1e18_per_ohm_m_s": {"300 K": [0.0058, 0.058, 0.58, 5.5], "600 K": [0.0052, 0.052, 0.52, 5.0], "900 K": [0.0048, 0.048, 0.48, 4.7]}, "conductivity_over_relaxation_time_by_axis_1e18_per_ohm_m_s": {"best conducting": {"300 K": [0.015, 0.15, 1.5, 14], "600 K": [0.014, 0.14, 1.4, 13], "900 K": [0.012, 0.12, 1.2, 12]}, "second": {"300 K": [0.0025, 0.025, 0.24, 1.9], "600 K": [0.0017, 0.017, 0.17, 1.5], "900 K": [0.0015, 0.015, 0.15, 1.5]}, "third": {"300 K": [0.00047, 0.0046, 0.045, 0.3], "600 K": [0.00027, 0.0027, 0.027, 0.23], "900 K": [0.00036, 0.0036, 0.037, 0.38]}}, "fermi_level_below_the_valence_band_top_eV": {"300 K": [-0.16, -0.1, -0.04, 0.03], "600 K": [-0.37, -0.26, -0.14, 0.0], "900 K": [-0.6, -0.42, -0.24, -0.05]}, "conductivity_mass_in_electron_masses": {"300 K": [4.8, 4.8, 4.9, 5.1], "600 K": [5.4, 5.4, 5.4, 5.6], "900 K": [5.9, 5.9, 5.9, 6.0]}, "seebeck_mass_in_electron_masses": {"300 K": [7.2, 7.2, 7.2, 6.6], "600 K": [5.3, 5.3, 5.3, 4.9], "900 K": [4.4, 4.4, 4.3, 4.1]}, "highest_power_factor_over_relaxation_time_1e10_W_per_m_K2_s": {"300 K": 14, "600 K": 21, "900 K": 24}, "doping_at_that_power_factor_per_cm3": {"300 K": 8e+20, "600 K": 1e+21, "900 K": 1e+21}, "seebeck_coefficient_at_that_power_factor_microvolt_per_K": {"300 K": 175, "600 K": 202, "900 K": 228}, "gap_of_these_bands_eV": 5.87}, "ground_state": {"method": "r²SCAN", "program": "dft", "energy_above_hull_meV_per_atom": 7, "magnetic_order": "none"}, "notes_on_the_results": {"notes": ["The bands are r²SCAN's, corrected by a fit to HSE06's own levels at 41 k-points. Near the edges the fit misses a point that is left out of it by about 2 meV, on average.", "The bands have a gap of 5.87 eV, against a gap of 4.63 eV in r²SCAN with spin–orbit coupling.", "Within 0.3 eV of their top, the valence bands have maxima at the zone-boundary point k = (1, 0, 0) (one valley) and at the zone-boundary point k = (0, 0, 0.5) (one valley, 0.24 eV lower). Here k is in the reciprocal axes of the conventional cell. Valleys with a barrier of under 15 meV between them count as one.", "The values without an axis are for grains of all orientations side by side. In so low a symmetry the axes are the conductivity's principal ones, which are found anew at each doping and temperature. It can conduct under 5% as well along the third as it does at best, so the coefficient there is of little use.", "The highest power factor is sought among the dopings of 10¹⁷ to 10²¹ per cm³ that give the coefficient the carriers' own sign, and leave the Fermi level within 0.5 eV of the gap. At 600 and 900 K it is still rising at one of those limits."]}, "run_times": {"this_property": ["r²SCAN+SOC single point with band energies, 6 runs (12 atoms, 48 k-points): from 12 s (bands at 11 k-points) to 28 s (bands at 95 k-points) on 16 vCPUs (AMD EPYC), summing to 2.1 min.", "Gaussian-process model of a hybrid's correction to the bands, 3 runs: 2 to 3 s each on 4 vCPUs (AMD EPYC), summing to 8 s.", "HSE06+SOC single point with band energies, 2 runs (12 atoms, 24 k-points, light settings): 68 s (bands at 12 k-points) and 75 s (bands at 18 k-points) on 16 vCPUs (AMD EPYC).", "BoltzTraP2, band interpolation and Boltzmann transport (12 atoms, 9 bands, 366 irreducible k-points): 9 s on 4 vCPUs (AMD EPYC).", "BoltzTraP2, band interpolation and search for valleys (12 atoms, 9 bands, 366 irreducible k-points): 4 s on 4 vCPUs (AMD EPYC).", "Together these used 73 vCPU-minutes."]}}